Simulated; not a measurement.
{"formula": "KCaAlH6", "space_group": "P312", "property": "effective masses", "method": {"name": "r²SCAN without spin–orbit coupling or phonons, as the bare bands' conductivity masses, averaged over each edge's carriers at 300 K", "program": "The DFT code and BoltzTraP2 26.3.1", "known_error": "In our tests against HSE06 with spin–orbit coupling, r²SCAN's mean masses were 8% off for the electrons of 12 semiconductors and 13% off for the holes of nine, which were mostly too light."}, "notes": ["A carrier's mass is the harmonic mean over directions.", "The distance to the next band is the least at one k-point, among the states within 0.1 eV of the edge.", "Coordinates of k are in the reciprocal axes of the conventional cell.", "The remaining notes are on the crystal's structure and ground state.", "The gap in r²SCAN is typically 20 to 30% too narrow, by our tests."], "values": {"electron_mass_mₑ": 0.57, "electron_masses_by_direction_mₑ": {"in the ab plane": 0.78, "along c": 0.37}, "electron_density_of_states_mass_mₑ": 0.6, "effective_density_of_conduction_states_at_300_K_per_cm3": 1.2e+19, "conduction_bottom_at": "Γ", "distance_to_the_next_conduction_band_eV": 1.82, "hole_mass_mₑ": 2.6, "hole_masses_by_direction_mₑ": {"in the ab plane": 2.6, "along c": 2.4}, "hole_density_of_states_mass_mₑ": 3.4, "effective_density_of_valence_states_at_300_K_per_cm3": 1.6e+20, "valence_top_at": "near k = (0, 0, 0.14)", "distance_to_the_next_valence_band_eV": 0.0}, "structure": {"cell": {"a": 5.407, "c": 5.453}, "sites": [["K", "1a", 0, 0, 0], ["Ca", "1d", "1/3", "2/3", 0.5], ["Al", "1f", "2/3", "1/3", 0.5], ["H", "6l", 0.4105, 0.0602, 0.6865]], "relaxed_in": "r²SCAN", "starting_structure": "a calculated one from the Alexandria database"}, "ground_state": {"method": "r²SCAN", "program": "dft", "energy_above_hull_meV_per_atom": 70, "magnetic_order": "none"}, "run_times": {"this_property": ["r²SCAN single point with band energies, 4 runs (9 atoms, 81 k-points): from 8 s (bands at 3 k-points) to 16 s (bands at 65 k-points) on 4 vCPUs (Intel Xeon), summing to 46 s.", "r²SCAN single point with band energies, 3 runs (9 atoms, 81 k-points): from 7 s (bands at 208 k-points) to 11 s (bands at 320 k-points) on 16 vCPUs (Intel Xeon), summing to 25 s.", "BoltzTraP2, band interpolation and Boltzmann transport (9 atoms, 3 bands, 329 irreducible k-points): 30 s on 4 vCPUs (AMD EPYC).", "Together these used 12 vCPU-minutes."]}}